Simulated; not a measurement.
{"formula": "Rb3CePu3S8", "space_group": "R-3m", "property": "relaxed structure and formation energy", "method": {"name": "r²SCAN+rVV10", "program": "dft", "known_error": "On compounds of Pa to Cm in our tests, with or without rVV10, it missed over 50 measured formation enthalpies by 0.07 to 0.08 eV per atom and 147 volumes by 2.2% on average."}, "notes": ["One compound that might be among its lowest competing phases, CePu₂S₅ (structure by analogy, space group Pna2_1, with 32 atoms in its primitive cell), went uncalculated, so the energy above the hull may be too low.", "A learned potential took the relaxation's first steps, and DFT finished it. No distortion of lower symmetry was looked for, except any that an order of spins or orbitals brings, so the crystal may be unstable against one.", "The values with spin–orbit coupling rest on a further run, with no atom moved and the spins started along c. All the others leave it out. With Pa to Cm we haven't tested the coupling's effect on the formation energy against measurement, and it can differ much between functionals and between programs.", "The hull is built from a list of measured and predicted phases of these elements, in the same method. Most of those were relaxed by a learned potential and then loosely by DFT, which in a few left the potential's cell as it was.", "In our tests the cohesive energies of Th to Cm missed by up to 1 eV per atom.", "The density takes Pu's mass number as 244.", "The states at the Fermi level are averaged over about 0.1 eV.", "A label such as S1 counts that element's sites, in the structure's order.", "The formation energy is relative to bcc Rb, fcc Ce, distorted δ-Pu (not its usual form, antiferromagnetic in r²SCAN+rVV10, unlike the real metal) and orthorhombic S₈.", "Our list of phases has no other structure of this formula, so none was compared.", "r²SCAN leaves the 4f electron of trivalent Ce at the Fermi level, which can make an insulator a metal. A partly filled 4f shell has several states in r²SCAN, and a calculation can end in one that is up to 0.1 eV per atom above the lowest.", "A partly filled 5f shell has several states in r²SCAN, and a calculation can end in one that is up to 0.1 eV per atom above the lowest, with another gap and another ranking of the magnetic orders.", "The moments on plutonium are the spins alone, without the orbital moment, which opposes the spin and is usually as large or larger. The real moments on plutonium, and their order, may be quite different, or they may vanish. With five 5f electrons plutonium's real moment is about 1 μB at most, and with six it is zero, so a larger spin here doesn't mean a larger real moment.", "Plutonium has no stable isotope, so this crystal is radioactive.", "r²SCAN+rVV10 can give a metal moments that are too large, or that the real one lacks, and can choose the wrong order.", "The moment on Ce is the spin alone, without the orbital moment, which opposes the spin and is usually larger."], "caution": "Some of these results are doubtful; see the notes after them.", "structure": {"cell": {"a": 8.233, "c": 22.953}, "sites": [["Rb", "9d", 0.5, 0, 0.5], ["Ce", "3a", 0, 0, 0], ["Pu", "9e", 0.5, 0, 0], ["S", "6c", 0, 0, 0.2687], ["S", "18h", 0.166, 0.834, 0.6034]], "relaxed_in": "r²SCAN+rVV10", "before_relaxation": {"source": "a calculated one from the Alexandria database", "space_group": "R-3m", "cell": {"a": 8.219, "c": 23.25}, "sites": [["Rb", "9d", 0.5, 0, 0.5], ["Ce", "3a", 0, 0, 0], ["Pu", "9e", 0.5, 0, 0], ["S", "6c", 0, 0, 0.2712], ["S", "18h", 0.166, 0.834, 0.6048]]}}, "values": {"formation_energy_eV_per_atom": -1.973, "energy_above_hull_meV_per_atom": 11, "cohesive_energy_eV_per_atom": 4.81, "band_gap_eV": 0.0, "states_at_fermi_level_per_eV_per_atom": 0.88, "unenhanced_sommerfeld_coefficient_mJ_per_K2_per_mol_of_atoms": 2.08, "density_g_per_cm3": 5.12, "volume_Å3_per_atom": 29.94, "magnetic_order": "ferromagnetic", "kind_of_order_is_decided_in_this_method": false, "net_moment_μB_per_formula_unit": 15.0, "formation_energy_with_spin_orbit_eV_per_atom": -1.964, "band_gap_with_spin_orbit_eV": 0.0, "states_at_fermi_level_with_spin_orbit_per_eV_per_atom": 0.92, "dimensions_of_bonding": 3, "is_polar": false, "nearest_neighbours_Å": {"Pu–S": 2.78, "Ce–S": 2.79, "Rb–S": 3.34}, "neighbours": {"Rb": "6 S (2 at 3.34 and 4 at 3.36 Å) [RbS₆ octahedron, angles 76 to 104°]", "Ce": "6 S at 2.79 Å [CeS₆ octahedron, angles 85 to 95°]", "Pu": "6 S (4 at 2.78 and 2 at 2.80 Å) [PuS₆ octahedron, angles 85 to 95°]", "S1": "3 Pu at 2.80 Å and 3 Rb at 3.34 Å", "S2": "2 Pu at 2.78 Å, 1 Ce at 2.79 Å and 2 Rb at 3.36 Å"}, "lowest_mixture_of_other_formulas": [{"formula": "RbPuS2", "space_group": "R-3m", "share_of_atoms": 0.724, "formation_energy_eV_per_atom": -1.953, "structure_is_by_analogy": true}, {"formula": "Ce2PuS5", "space_group": "Pnma", "share_of_atoms": 0.152, "formation_energy_eV_per_atom": -2.241, "structure_is_by_analogy": true}, {"formula": "RbCe2S6", "space_group": "Immm", "share_of_atoms": 0.086, "formation_energy_eV_per_atom": -1.725, "structure_is_by_analogy": true}, {"formula": "RbCeS2", "space_group": "R-3m", "share_of_atoms": 0.038, "formation_energy_eV_per_atom": -2.128, "structure_is_from": "the Materials Project"}], "energy_above_that_mixture_meV_per_atom": 11}, "notes_on_the_results": {"notes": ["Through its 6 S, Ce shares edges with 6 Pu. Through its 6 S, Pu shares edges with 2 Ce and 4 Pu. That count leaves out Rb.", "The magnetic order is undecided, since the lowest states are too close to rank with confidence.", "Any gap is under 0.05 eV. Its Fermi level lies less than 0.1 eV below a gap of about 0.5 eV, with 1 hole between them for every 15 atoms. r²SCAN puts the filled 5f levels of plutonium too high and the empty ones too low, which can close a gap, and then makes its magnetic order unreliable."]}, "run_times": {"relaxation_and_ground_state": ["The learned potential PET-OMat, first guess at the structure, which DFT may not use (15 atoms): 12 s on 4 vCPUs (AMD EPYC).", "r²SCAN+rVV10 single point, 2 runs (15 atoms, spin-polarised): 3.0 min (50 k-points, light settings) and 4.0 min (25 k-points) on 4 vCPUs (Intel Xeon).", "r²SCAN+rVV10 single point, 16 runs (spin-polarised): from 26 s (15 atoms, 100 k-points, light settings) to 32 min (30 atoms, 64 k-points, light settings) on 16 vCPUs, summing to 99 min.", "r²SCAN+rVV10 relaxation (15 atoms, 108 k-points, spin-polarised, 6 steps): 2.3 min on 16 vCPUs (AMD EPYC).", "r²SCAN+rVV10 single point with band energies, 2 runs (15 atoms, 6×6×6 k-mesh, spin-polarised): 70 s (bands at 65 k-points) and 2.7 min (bands at 39 k-points) on 16 vCPUs.", "r²SCAN+rVV10 single point with density of states (15 atoms, 50 k-points, 400-point k-mesh for the density of states, spin-polarised): 99 s on 16 vCPUs (Intel Xeon).", "r²SCAN+rVV10+SOC single point with density of states (15 atoms, 50 k-points, 400-point k-mesh for the density of states): 8.0 min on 16 vCPUs (AMD EPYC).", "Together these used 31 vCPU-hours."]}}